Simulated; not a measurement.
{"formula": "La2NiSnN", "space_group": "P2_1/m", "property": "plasma frequency and Fermi velocity", "method": {"name": "r²SCAN", "program": "The DFT code and BoltzTraP2 26.3.1", "known_error": "In our tests on 28 metals, its plasma frequencies missed the measured ones by 13% in the median and were mostly too high, most of all in the magnets Fe and FeSn, at 1.7 and 2.6 times the measured."}, "notes": ["BoltzTraP2 interpolated the bands from 656 irreducible k-points. The sums over the Fermi surface are at 300 K, without spin–orbit coupling. The plasma frequency is Drude's, unscreened. All electrons are taken to have one mean free path λ, which isn't calculated. Correlations that make electrons heavier are left out."], "structure": {"cell": {"a": 6.917, "b": 3.899, "c": 8.976, "beta": 108.83}, "sites": [["La", "2e", 0.2095, 0.25, 0.368], ["La", "2e", 0.2139, 0.25, 0.9727], ["Ni", "2e", 0.5631, 0.25, 0.7662], ["Sn", "2e", 0.6913, 0.25, 0.3072], ["N", "2e", 0.8507, 0.25, 0.8419]], "relaxed_in": "r²SCAN", "starting_structure": "a calculated one from the Alexandria database"}, "values": {"plasma_frequency_eV": 2.02, "rms_fermi_velocity_1e5_m_per_s": 3.21, "resistivity_times_mean_free_path_1e-16_ohm_m2": 41.8, "lowest_plasma_frequency_eV": 0.88, "highest_plasma_frequency_eV": 3.08, "resistivity_times_mean_free_path_along_best_axis_1e-16_ohm_m2": 19.1, "resistivity_times_mean_free_path_along_worst_axis_1e-16_ohm_m2": 162}, "ground_state": {"method": "r²SCAN", "program": "dft", "energy_above_hull_meV_per_atom": 32, "magnetic_order": "none"}, "notes_on_the_results": {"notes": ["The plasma frequency is 3.08 eV along b, 1.43 at 6° from the normal to the bc plane and 0.88 at 6° from c, with a root mean square of 2.02. On their own k-mesh, these sums have 0.35 states per eV and atom at the Fermi level.", "The resistivity times λ is 19.1 × 10⁻¹⁶ Ω m² along b, 75.7 at 4° from the normal to the bc plane and 162 at 4° from c, with a harmonic mean of 41.8."]}, "run_times": {"this_property": ["r²SCAN single point with band energies, 5 runs (10 atoms, 200 k-points): from 15 s (bands at 95 k-points) to 40 s (bands at 656 k-points) on 16 vCPUs (AMD EPYC), summing to 1.9 min.", "BoltzTraP2, band interpolation and Boltzmann transport, 3 runs (10 atoms, 7 bands): from 3 s (95 irreducible k-points) to 5 s (656 irreducible k-points) on 4 vCPUs (AMD EPYC), summing to 11 s.", "Together these used 31 vCPU-minutes."]}}